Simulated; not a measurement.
{"formula": "CdIn4As4S", "space_group": "R3m", "property": "point defect", "of": {"defect": "F on S's site"}, "method": {"name": "r²SCAN+rVV10 supercell at one k-point, searched from several starting structures in PBEsol, corrected for its size, and set against HSE06's band edges", "program": "VASP 6.6.1, with our DFT code for the band edges and the permittivity, and pydefect 0.10.1 for the correction", "known_error": "Twenty donors' levels were 0.15 eV from measured ones on average, but the seven deeper than 0.1 eV were 0.4 off and the worst 1.4; formation energies were 0.5 eV off for Schottky and Frenkel pairs, nearly all in halides, and a like calculation of neutral oxygen vacancies was 0.8 eV off."}, "notes": ["F₂ is taken as no richer than at 1000 K and 1 bar, and all else is at 0 K."], "caution": "Some of these results are doubtful; see the notes after them.", "structure": {"cell": {"a": 4.275, "c": 52.262}, "sites": [["Cd", "3a", 0, 0, 0], ["In", "3a", 0, 0, 0.1996], ["In", "3a", 0, 0, 0.3983], ["In", "3a", 0, 0, 0.6003], ["In", "3a", 0, 0, 0.7988], ["As", "3a", 0, 0, 0.1489], ["As", "3a", 0, 0, 0.5496], ["As", "3a", 0, 0, 0.7481], ["As", "3a", 0, 0, 0.9504], ["S", "3a", 0, 0, 0.3504]], "relaxed_in": "r²SCAN+rVV10", "starting_structure": "a calculated one from the Materials Project"}, "values": {"host_band_gap_eV": 0.47, "stable_charges": [1, 0], "transition_levels": [{"charges": "+1/0", "above_valence_band_eV": 0.47, "below_conduction_band_eV": 0.0, "kind": "shallow donor"}], "formation_energy_with_fermi_level_at_valence_band_top_eV": {"+1": 0.58, "0": 1.04, "-1": 1.71}, "formation_energy_with_fermi_level_in_mid_gap_eV": 0.81, "growth_for_these_energies": {"favours_the_defect": "most", "chemical_potentials_from_elements_at_0_K_eV": {"F": -3.79, "S": -1.57}, "in_equilibrium_with": ["the phases into which the crystal would decompose, in its place", "elemental Cd", "solid CdS from the Materials Project", "solid CdF₂ from the Materials Project"]}}, "ground_state": {"method": "r²SCAN+rVV10", "program": "our DFT code", "energy_above_hull_meV_per_atom": 13, "magnetic_order": "none"}, "notes_on_the_results": {"notes": ["Charges from +1 to −1 were calculated, in a supercell of 70 atoms whose images lie 11.3 Å apart. There, at one mean-value k-point, away from Γ, VASP relaxed 13 defect structures with PBEsol, and then, with r²SCAN+rVV10, the best at each charge that the defect held. A relaxation stops, often at its first step in the second functional, once it is predicted to gain under 4 meV more in the first or 8 meV in the second, and that gain is counted. One that runs out of steps may have up to 50 meV left. The size correction (after Kumagai and Oba) uses a static permittivity of 12.6 to 12.9 by axis, from our DFT code's perturbation theory with r²SCAN. That functional gives this crystal a direct gap of only 0.19 eV, so the permittivity is a rough one, from a coarse k-mesh that avoids the points of high symmetry.", "Aligned by the mean electrostatic potential, HSE06's valence-band top lies 0.14 eV below r²SCAN+rVV10's, and its conduction-band bottom 0.17 eV above r²SCAN+rVV10's, whose gap is 0.16 eV with the supercell's settings. Unless it is said below, a deep level stays put while those edges move, so its depth changes by that edge's shift.", "The level (+1/0) is shallow: no deeper state of its electron was found by a search that began in PBEsol, and a hydrogen-like model with a calculated band mass of 0.059 free-electron masses binds it by under 0.01 eV. No negative state was found to be stable in the gap (though the crossing (+1/−1) lies only 0.10 eV inside the conduction band).", "At a charge of +1, it has 1 In at 2.18 Å and 2 Cd at 2.55 Å, where S had 1 In at 2.51 Å and 3 Cd at 2.62 Å (of which 1 Cd is now 3.84 Å away), and lies 0.6 Å off the site.", "At a charge of −1 it or the atoms near it can rearrange, but the best such structure that was found misses being stable by 0.20 eV where it comes nearest: it has 2 Cd at 2.35 Å and 1 In at 2.34 Å, where S had 1 In at 2.51 Å and 3 Cd at 2.62 Å (of which 1 Cd is now 3.58 Å away), and lies 1.3 Å off the site, and one In atom has moved 1.0 Å towards the defect's site.", "These energies put the crystal 13 meV per atom above its competing phases of other formulas, which is within the functional's error, so it is taken as level with them, which narrows the chemical potentials' range or fixes them.", "With so narrow a gap in r²SCAN the bands are far from parabolic, so the band mass is rough, and so is a shallow level's depth. Only the nearest neighbours are listed, so longer bonds may be left out.", "The remaining notes are on the crystal's structure and ground state.", "In r²SCAN+rVV10, a gap as narrow as this crystal's is often half the real one, or less."]}, "run_times": {"this_property": ["Our DFT code, r²SCAN single point, 2 runs (10 atoms): 8 s (49 k-points) and 16 s (169 k-points) on 4 vCPUs (AMD EPYC).", "Our DFT code, r²SCAN single point with band energies, 4 runs (10 atoms, 100 k-points): from 12 s (bands at 8 k-points) to 32 s (bands at 55 k-points) on 4 vCPUs, summing to 70 s.", "Our DFT code, HSE06 single point (10 atoms, 64 k-points): 59 s on 16 vCPUs (AMD EPYC).", "Our DFT code, HSE06 single point with band energies (10 atoms, 64 k-points, bands at 3 k-points): 1.8 min on 16 vCPUs (AMD EPYC).", "Our DFT code, r²SCAN DFPT permittivity and Born charges with their ground state (10 atoms, 25 k-points): 3.0 min on 4 vCPUs (AMD EPYC 9R45).", "Our DFT code, r²SCAN DFPT Γ-point phonons with their ground state (10 atoms, 25 k-points): 42 min on 4 vCPUs (Intel Xeon 6975P-C).", "pydefect, finite-size charge corrections, 11 runs: 2 to 3 s each on 4 vCPUs (AMD EPYC), summing to 23 s.", "Its runs, timed or not, include those on the perfect crystal, and any on an element, but not those behind its hull of competing phases."]}}